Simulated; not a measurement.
{"film": "amorphous In–Zn oxide (In:Zn = 1:2)", "defect": "one H in an oxygen vacancy", "series": "Single H atoms in oxygen vacancies in amorphous In–Zn oxide (In:Zn = 1:2), from site to site", "method": "Plane-wave PAW DFT in our DFT code, at the one k-point (¼, ¼, ¼) and at the film's own fixed lattice. r²SCAN found the structures, with the middle of a smooth cutoff at 330 eV in the searches and then at 540 eV. HSE06, DD-PBE0 and HISS are single points at those structures, at 510 eV. DD-PBE0 has 1/ε∞ = 0.249 of exact exchange, by the film's calculated ε∞, and HISS is a double range-separated hybrid. An even number of electrons was relaxed without spin, and then tested for a lower magnetic state in r²SCAN, but in the hybrids only at saddles with a narrow gap. \"HSE06, relaxed\" is no single point, but has each structure converged again in HSE06. At each charge DFT relaxed starting structures about the site, and for a full shell that stayed there a learned potential proposed more. The lowest form at the site was taken, which needn't be the lowest in the cell. Where hops were searched, it then settled, step by step, into any lower minimum that it reaches with its electrons kept, either over less than 0.2 eV or, if that minimum is no hop away, by a way no higher than its lowest hop. Values are for the settled form unless they say otherwise. Only forms with the H on metal were searched, and a hydroxyl beside trapped electrons may lie lower. Further electrons count as the defect's if a metal within 4.2 Å of the H has a good share of them, so their trap may be a new bond beside it. Some starts at −1 moved metals or an O by 1 to 3 Å to make room for one, and how fast such a form arises is unknown. The learned potential followed up only the first round of those starts, and only where that gave a new or lower form. A formation energy has the Fermi level at the conduction edge, counts O from ½O₂ and H from ½H₂ at rest, and has Kumagai and Oba's correction for a charge's images. A level (q/q′) is the Fermi level at which those charges tie. Levels are counted from the same method's conduction edge in the perfect cell, with its atoms at rest, so a negative one is in the gap and a positive one in the band. That edge is at Γ, from a 2×2×2 mesh. Electrons that spread over more than a quarter of the atoms are the band's, and give no value. Atoms' shares and charges, lengths and harmonic wavenumbers are r²SCAN's. A free energy adds the ideal gas and three modes for each atom that comes or goes, and no other change in the film's vibrations or edges. To see whether the glass itself had relaxed, each full shell's form was undone, with any missing O put back in the best of up to 25 holes. A form one hop away wasn't, and may include such a gain. It's the end of one of the lowest few hops, and others may end lower. In, Ga and Zn count as bonded to O within 2.65, 2.35 and 2.5 Å, and to H within 2.45, 2.2 and 2.25. A bond to O is broken or made if it passes that by 0.15 Å on both sides. Coordinates are in Å from the O, the vacant site, the H or the middle of two H.", "film's_making": "The film is modelled by 7 cubic, periodic and stoichiometric cells of 156 atoms, with no surface and no hydrogen of their own. A learned potential cooled each from a melt, at 10 K/ps from 1,900 to 700 K, at no pressure. 1 more of this film's cells was dropped for beginning to crystallise. r²SCAN relaxed the cells to zero pressure, though a cube keeps a shear stress of about 1 GPa, and aged them: it put a vacancy (neutral, and +2) or a proton at each O, or a hydride beside each metal atom, relaxed, undid that and relaxed again, and kept any form that was over 0.04 eV lower with no O–O or metal–metal bond. A wider search can still find lower ones. A sputtered or ALD film isn't made so, and its structure may differ.", "known_errors": "At 34 sites r²SCAN's search was repeated with twice the effort and another seed. Of their 60 forms, 49 kept their energy within 0.05 eV. Seven came out lower, by up to 0.4 eV (about 30% of r²SCAN's gap), and four higher, by up to 0.75. Forms in five compositions were relaxed again in cells eight times as large, in r²SCAN at the lower cutoff and with no new search. Some bare vacancies then gave their electrons to the band, and fell by 0.4 to 1.5 eV (30% of r²SCAN's gap or more), so the small cell can hold forms that a film wouldn't. They were all three neutral ones whose filled level lay within 0.3 eV of the conduction edge, three of 13 from there to 0.7, and seven of nine at +1 within 0.6, but none of 13 deeper forms. With electrons kept at the defect, 39 levels moved by 0.05 eV (root mean square; 4% of that gap), and 81 formation energies by 0.06, but 20 others, in which more than five atoms move over 0.5 Å, by 0.18 (15%). At the same structures, 16 r²SCAN levels differed in VASP by 0.04 eV, and 40 formation energies by 0.07 (root mean squares; 3 and 5% of the gap). From each method's conduction edge, 29 levels lay on average 0.57 eV higher in r²SCAN than in the RPA with G₀W₀'s edge, and 0.40 higher in HSE06 (19 and 14% of G₀W₀'s gap). DD-PBE0's and HISS's differed from the RPA's by 2 and 5% of it (root mean squares), though their gaps are 17% wider. Those tests were made before starts that rearrange the film were added at −1. With about twice the starts, that form's energy then stayed within 0.05 eV at 11 of 16 sites, fell at two, by up to 0.7 eV (about half of r²SCAN's gap), and rose at three, by up to 0.5. In cells eight times as large, 20 forms with two electrons trapped beside one H were relaxed again too. Five of the nine whose filled level lay over r²SCAN's conduction edge or within 0.3 eV of it gave them to the band, but none of 11 deeper ones. With their electrons kept, their levels moved by 0.05 eV (root mean square; 3% of r²SCAN's gap). ", "lab_check": "We found no measured thermodynamic level or formation energy of this defect in an amorphous film, so those and their trends with composition are unchecked. In crystalline ZnO, r²SCAN makes H on an O site a shallow donor, as is observed. Five of hydrogen's harmonic wavenumbers in crystalline ZnO and In₂O₃ were 5.3% from measured ones in r²SCAN (root mean square, with the stretches' anharmonicity taken out), which just misses our bar of 5%. This defect's two were 8% low and 5% high. HSE06's gap of amorphous InGaZnO₄ is 21% under measured ones, and DD-PBE0's and HISS's are 8 to 9% over.", "cell": {"atoms": "In24 Zn48 O84", "side_Å": 12.48, "film's_density_g/cm³": 6.17}, "site": "cell 4, site 141 (InZn3), an O that was chosen at random, apart from its cell's others", "that_O_in_the_perfect_film": {"its_metals_(and_how_many_O_each_has)": "Zn at 1.93 Å (5 O), Zn at 1.93 Å (5 O), Zn at 1.95 Å (4 O), In at 2.47 Å (5 O)", "Bader_charge_e": -1.29, "electron's_potential_energy_over_the_mean_at_O_eV": 0.15, "atoms_within_3.5_Å_xyz": "O 0.00 0.00 0.00; Zn -0.96 -0.36 1.63; Zn -1.24 1.35 -0.60; Zn 1.74 0.89 -0.10; In -0.60 -1.97 -1.36; O -2.16 -0.66 -1.54; O -0.43 -2.72 0.55; O 2.69 -0.83 0.16; In 1.54 -1.97 1.46; O -2.67 0.99 0.85; O 1.79 1.37 -1.99; O -0.62 1.28 2.78; O 1.26 -1.86 -2.33; O 0.27 -1.30 3.01; O 1.90 2.53 0.99; Zn 0.10 2.83 1.78; Zn 1.23 -0.11 -3.18; O -1.15 3.26 0.31"}, "cell's_gap_eV": {"r²SCAN": 0.91, "HSE06": 2.02, "DD-PBE0": 2.7, "HISS": 2.91, "HSE06, relaxed": 2.09}, "calculated_static_permittivity_in_the_correction": 14.1, "charges": [{"charge": "+1", "starting_structures": "28", "hydrogen_is": "H on metal", "hydrogen": [{"nearest_O_Å": 2.665, "its_metals": "Zn at 1.69 Å (4 O), Zn at 1.71 Å (3 O), Zn at 2.15 Å (4 O)", "Bader_charge_e": -0.45}], "from_the_chosen_site_Å": 0.68, "film's_change": {"furthest_move": "O by 1.36 Å", "move_over_0.5_Å": "3 O, 1 Zn and 1 In", "bonds_broken": "2 In–O and 1 Zn–O", "bonds_made": "2 In–O and 3 Zn–O"}, "atoms_within_3.5_Å_xyz": "H 0.00 0.00 0.00; Zn -1.12 0.65 -1.09; Zn 1.60 0.45 -0.42; Zn -1.47 -0.67 1.42; O -2.65 0.22 0.13; O -0.76 0.86 2.47; Zn -0.01 2.36 1.43; O 2.43 -1.34 -0.31; O -1.01 -1.05 -2.40; O 1.82 2.09 0.66; O -1.22 2.65 -0.09; O 0.04 -1.70 2.43; O 1.63 0.85 -2.33; In 1.36 -2.52 1.03; O -0.52 -3.20 -0.01; Zn 0.84 -0.65 -3.33", "H's_wavenumbers_cm⁻¹": [1442, 1067, 658], "formation_energy_eV": {"r²SCAN": 2.07, "HSE06": 2.1, "DD-PBE0": 2.41, "HISS": 2.7, "HSE06, relaxed": 2.17}, "of_which_the_images'_correction_in_r²SCAN_eV": 0.09, "to_add_for_a_free_energy_eV": {"for its O, against 0.2 bar of O₂": {"100 °C": -0.39}, "for its H, against 0.05 bar of H₂": {"100 °C": 0.31}, "note": "Those two gases can't be in equilibrium together. In H₂, water sets a far lower potential for O, which wasn't calculated."}}, {"charge": "0", "starting_structures": "3, of which 2 gave electrons to the conduction band", "hydrogen_is": "H on metal", "hydrogen": [{"nearest_O_Å": 2.43, "its_metals": "Zn at 1.76 Å (4 O), In at 1.86 Å (4 O), In at 2.38 Å (5 O)", "Bader_charge_e": -0.45}], "trapped_electrons": {"of_the_highest_filled_level": "Zn with 3 O has 20% (and gains 0.34 e), Zn with 3 O has 15% (and gains 0.24 e), Zn with 5 O has 7% (and gains 0.09 e)", "closest_of_those_metals": "Zn–Zn at 2.75 Å, against 3.06 in the perfect film"}, "from_the_chosen_site_Å": 2.73, "film's_change": {"furthest_move": "O by 0.82 Å", "move_over_0.5_Å": "2 O and 1 Zn", "bonds_broken": "1 In–O and 2 Zn–O", "bonds_made": "1 In–O and 2 Zn–O"}, "trapped_electrons'_Kohn–Sham_level_eV": {"r²SCAN": -0.12, "HSE06": -0.69, "DD-PBE0": -1.34, "HISS": -1.27, "HSE06, relaxed": -0.68}, "formation_energy_eV": {"r²SCAN": 4.66, "HSE06": 4.52, "DD-PBE0": 4.53, "HISS": 4.88, "HSE06, relaxed": 4.54}}, {"charge": "−1", "starting_structures": "67, of which 60 gave electrons to the conduction band and 4 went to another place or bonding", "hydrogen_is": "H on metal", "hydrogen": [{"nearest_O_Å": 2.427, "its_metals": "Zn at 1.78 Å (4 O), In at 1.86 Å (4 O), In at 2.33 Å (5 O)", "Bader_charge_e": -0.46}], "trapped_electrons": {"of_the_highest_filled_level": "Zn with 3 O has 13% (and gains 0.51 e), Zn with 3 O has 12% (and gains 0.37 e), Zn with 3 O has 11% (and gains 0.37 e)", "closest_of_those_metals": "Zn–Zn at 2.41 Å, against 2.82 in the perfect film"}, "from_the_chosen_site_Å": 2.86, "film's_change": {"furthest_move": "O by 0.83 Å", "move_over_0.5_Å": "1 O and 2 Zn", "bonds_broken": "1 In–O and 2 Zn–O", "bonds_made": "1 In–O and 1 Zn–O"}, "atoms_within_3.5_Å_xyz": "H 0.00 0.00 0.00; Zn 1.72 0.32 -0.37; In -0.09 -1.47 1.14; In -2.11 0.90 -0.37; O -1.99 -0.39 1.34; O 0.88 1.24 -1.92; O 1.97 -1.50 0.41; Zn 0.29 -0.43 -2.82; O -1.27 2.50 0.63; O -2.14 -0.58 -1.84; O 0.27 -2.18 -1.96; O 2.22 1.86 0.79; Zn -0.59 2.07 2.31; O -1.45 -2.95 0.39; Zn -1.72 -2.41 -1.49", "H's_wavenumbers_cm⁻¹": [1423, 1174, 488], "trapped_electrons'_Kohn–Sham_level_eV": {"r²SCAN": -0.44, "HSE06": -1.13, "DD-PBE0": -1.79, "HISS": -1.73, "HSE06, relaxed": -1.12}, "formation_energy_eV": {"r²SCAN": 4.68, "HSE06": 4.29, "DD-PBE0": 4.0, "HISS": 4.24, "HSE06, relaxed": 4.27}, "of_which_the_images'_correction_in_r²SCAN_eV": 0.06, "to_add_for_a_free_energy_eV": {"for its O, against 0.2 bar of O₂": {"100 °C": -0.39}, "for its H, against 0.05 bar of H₂": {"100 °C": 0.3}, "note": "Those two gases can't be in equilibrium together. In H₂, water sets a far lower potential for O, which wasn't calculated."}}], "level_(+1/−1)_from_the_conduction_edge_eV": {"r²SCAN": 1.31, "HSE06": 1.1, "DD-PBE0": 0.8, "HISS": 0.77, "HSE06, relaxed": 1.05}, "stable_charge_at_the_conduction_edge,_before_any_hop": {"r²SCAN": "+1", "HSE06": "+1", "DD-PBE0": "+1", "HISS": "+1", "HSE06, relaxed": "+1"}, "those_methods_agree_on_it": true, "formation_energy_of_this_site's_vacancy_with_no_H,_before_any_settling_elsewhere,_by_charge_eV": {"+2": {"r²SCAN": 2.13, "HSE06": 2.39, "DD-PBE0": 3.0, "HISS": 3.54, "HSE06, relaxed": 2.48}, "0": {"r²SCAN": 3.03, "HSE06": 2.84, "DD-PBE0": 2.85, "HISS": 3.23, "HSE06, relaxed": 2.85}}, "energy_of_filling_it_from_H₂,_for_each_H,_with_electrons_at_the_conduction_edge_eV": {"from charge 0 to +1": {"r²SCAN": -0.97, "HSE06": -0.74, "DD-PBE0": -0.44, "HISS": -0.53, "HSE06, relaxed": -0.68}, "from charge +2 to +1": {"r²SCAN": -0.07, "HSE06": -0.29, "DD-PBE0": -0.6, "HISS": -0.84, "HSE06, relaxed": -0.31}}, "notes": ["At charge +1, the film doesn't go back once the defect is undone, but in r²SCAN stays 0.10 eV over where it began.", "At charge 0, in r²SCAN, the highest filled level lies over the conduction edge or within 0.6 eV of it, so in a larger cell the band may take its electrons.", "At charge −1, a start in which the vacancy or its H went to another place or bonding lay 0.4 eV lower in the search."], "note_on_the_runs": "A run of rough relaxations has up to four, with the time of all and the steps of the longest.", "run_times": ["rough r²SCAN relaxations of a search, in our DFT code, 43 runs (156 atoms): 86 to 2,313 s each on 4 vCPUs (AMD EPYC, Intel Xeon).", "relaxations with a learned potential, and not DFT (156 atoms): 6 s on one shared H100.", "r²SCAN relaxation and single point, in our DFT code, 4 runs (156 atoms): 187 to 440 s each on 8 vCPUs (AMD EPYC, Intel Xeon).", "single points in HSE06, DD-PBE0, HISS, with the search for lower states, in our DFT code, 3 runs (156 atoms): 38 to 89 s each on one H100.", "HSE06 relaxation and single point, in our DFT code, 3 runs (156 atoms): 22 to 50 s each on one H100.", "r²SCAN force constants by finite differences, in our DFT code, 3 runs (156 atoms): 442 to 580 s each on 8 vCPUs (Intel Xeon).", "the molecule O₂ in each method, in our DFT code (2 atoms): 65 s on one H200.", "the molecule H₂ in each method, in our DFT code (2 atoms): 80 s on one H200.", "rough r²SCAN relaxations of a search, in our DFT code (156 atoms): 7 s on one H200.", "r²SCAN relaxation and single point, in our DFT code (156 atoms): 18 s on one H200.", "single points in HSE06, DD-PBE0, HISS, with the search for lower states, in our DFT code (156 atoms): 35 s on one H200.", "HSE06 relaxation and single point, in our DFT code (156 atoms): 27 s on one H200.", "single points in r²SCAN, HSE06, DD-PBE0, HISS, with the search for lower states, in our DFT code (156 atoms): 111 s on one H200.", "single points in HSE06, with the search for lower states, in our DFT code (156 atoms): 34 s on one H200."]}